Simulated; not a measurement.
{"formula": "Pd5Ag2Au4", "space_group": "P-1", "property": "orbital make-up of the electronic states", "method": {"name": "r²SCAN, with Löwdin's projections of the states", "program": "our DFT code", "known_error": "In our tests on 61 crystals, our DFT code and VASP agreed within 0.05 eV on a centre and 1 point on a share nine times in ten, but another choice of orbitals often changes a share by 10 to 60% of itself, and typically moves a centre by 0.1 eV, or by 0.3 for an early metal's d and 0.7 for a metal's p."}, "notes": ["Our DFT code projects the states on free atoms' orbitals, made orthogonal by Löwdin's method, and our own script averages over energy, so counts and shares are approximate.", "A shell's centre is the mean energy of the middle 80% of its filled states, over all its element's atoms, and its marks are the means around their 10% and 90% points. Its count includes its share of the bonds, so a formally empty shell has one too.", "Energies are from the Fermi level, and states are counted down to −12 eV. A shell may have gaps between its marks, so its centre is a mean and needn't be a level. Weight in a distant band can pull a mark far out, and the centre too.", "Densities of states are of both spins, and are converged to about 5%, except beside narrow peaks and in dips. Those at the Fermi level are averaged over about 0.1 eV, so beside a steep edge they take in its tail.", "The rest of the states lies in shells that aren't named, such as most elements' outer s, or in no orbital, as between the atoms. Most metals' empty p shells aren't projected on, so their neighbours' counts and shares take in part of that weight.", "These states are calculated without spin–orbit coupling, which would split Au 5d."], "values": {"filled_shells": {"Pd 4d": {"electrons_per_atom": 9.4, "centre_eV": -2.02, "lower_mark_eV": -4.6, "upper_mark_eV": -0.5}, "Ag 4d": {"electrons_per_atom": 9.8, "centre_eV": -4.25, "lower_mark_eV": -5.7, "upper_mark_eV": -2.2}, "Au 5d": {"electrons_per_atom": 9.7, "centre_eV": -3.97, "lower_mark_eV": -5.6, "upper_mark_eV": -1.5}}, "states_at_the_fermi_level_per_eV_per_atom": 0.33, "mean_states_per_eV_per_atom_in_ranges_from_the_fermi_level": {"−1.5 to 0 eV": 1.49, "−0.3 to 0 eV": 0.56, "0 to 0.3 eV": 0.28, "0 to 1.5 eV": 0.27}, "shares_at_the_fermi_level_percent": {"Pd 4d": 59, "Au 5d": 10, "Ag 4d": 2, "the rest": 29}, "states_at_the_fermi_level_per_eV_per_atom_of_its_element": {"Pd 4d": 0.44, "Ag 4d": 0.037, "Au 5d": 0.09}}, "structure": {"cell": {"a": 4.914, "b": 4.942, "c": 7.5, "alpha": 89.78, "beta": 83.9, "gamma": 80.2}, "sites": [["Pd", "1a", 0, 0, 0], ["Pd", "2i", 0.2712, 0.4516, 0.9101], ["Pd", "2i", 0.3639, 0.2728, 0.5467], ["Ag", "2i", 0.0922, 0.8148, 0.6357], ["Au", "2i", 0.1831, 0.6356, 0.2702], ["Au", "2i", 0.4598, 0.0909, 0.1823]], "relaxed_in": "r²SCAN", "starting_structure": "a calculated one from the Alexandria database"}, "ground_state": {"method": "r²SCAN", "program": "our DFT code", "energy_above_hull_meV_per_atom": 0, "magnetic_order": "none"}, "notes_on_the_results": {"notes": ["Within 1.5 eV of the Fermi level the density of states, per eV and atom and averaged over about 0.1 eV, is highest (1.96) at −0.90 eV. Within 1.5 eV of the Fermi level it is lowest (0.26) at +0.85 eV."]}, "run_times": {"this_property": ["Our DFT code, r²SCAN single point with density of states (11 atoms, 280 k-points, 1,764-point k-mesh for the density of states): 79 s on 16 vCPUs (AMD EPYC)."]}}